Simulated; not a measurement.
{"formula": "GeO", "space_group": "Pbcm", "property": "quasiparticle band gap", "method": {"name": "G₀W₀ from r²SCAN, without phonons or spin–orbit coupling, but for the values that name the coupling", "program": "dft", "known_error": "In our tests on 25 oxides such as SnO₂, CaO and LaAlO₃, G₀W₀ from r²SCAN missed 12 measured band gaps by 0.4 eV on average, either way, and lay 0.3 above 13 edges of absorption."}, "notes": ["For the gap with spin–orbit coupling, each band edge is moved as the coupling moves it in r²SCAN.", "Excitons absorb light below this gap: by some tens of meV in a covalent semiconductor, by up to several tenths of an eV in an oxide, and by 1 to 4 eV where molecular ions or separate groups, such as NO₂⁻ or VO₄³⁻, hold them.", "The DFT code gives the quasiparticle levels, and our own scripts extrapolate them in plane waves and k-points and interpolate them onto a denser mesh of k-points.", "Coordinates of k are in the reciprocal axes of the conventional cell."], "caution": "The crystal's structure or ground state is in some doubt; see the notes after the results.", "values": {"band_gap_eV": 3.58, "gap_type": "indirect", "valence_top_at": "Γ", "conduction_bottom_at": "near k = (0.5, 0.47, 0.34)", "least_direct_gap_eV": 4.09, "least_direct_gap_at": "near k = (0.14, 0, 0)", "numerical_error_eV": 0.08, "quasiparticle_weight_at_valence_top": 0.77, "quasiparticle_weight_at_conduction_bottom": 0.81, "gap_between_the_same_states_in_r²SCAN_eV": 2.55, "gap_between_the_same_states_with_bare_exchange_eV": 9.1, "band_gap_with_spin_orbit_eV": 3.58, "least_direct_gap_with_spin_orbit_eV": 4.08}, "structure": {"cell": {"a": 5.424, "b": 5.008, "c": 4.371}, "sites": [["Ge", "4d", 0.2164, 0.0269, 0.25], ["O", "4d", 0.1161, 0.3957, 0.25]], "relaxed_in": "r²SCAN+rVV10", "starting_structure": "a guess, made by putting other elements into another crystal's structure, and relaxing or resizing it with learned potentials"}, "ground_state": {"method": "r²SCAN+rVV10", "program": "dft", "energy_above_hull_meV_per_atom": 278, "band_gap_eV": 2.5, "magnetic_order": "none"}, "notes_on_the_results": {"notes": ["G₀W₀ starts from r²SCAN without rVV10, whose gap on this structure is 2.54 eV.", "On 54 k-points, with the screening and the empty bands cut off at 100 eV, G₀W₀'s gap is an unconverged 3.26 eV. Extrapolating the mesh, from 32 and 54 points, changes that by −0.01 eV. Extrapolating the basis, by runs with harder PAW files and cutoffs of up to 260 eV on a coarser mesh, and by a remainder that is fitted to higher cutoffs in small cells, changes it by +0.33 eV. An edge lies between the mesh's points, where the correction is interpolated. The numerical error is about ±0.08 eV, mostly from the basis.", "Spin–orbit coupling changes r²SCAN's gap by under 0.02 eV.", "The remaining notes are on the crystal's structure and ground state.", "Another structure of this formula, one built by analogy with a form of PbO, in space group Pca2_1, lies 108 meV per atom below the crystal."]}, "run_times": {"this_property": ["G₀W₀@r²SCAN quasiparticle energies with their ground state, 6 runs (8 atoms): from 7 s (4 k-points, 310 bands, 100 eV screening cutoff) to 45 s (4 k-points, 1,170 bands, 260 eV screening cutoff) on 4 vCPUs (Intel Xeon), summing to 2.8 min.", "r²SCAN+rVV10 single point with band energies, 2 runs (8 atoms, 72 k-points): 6 s (bands at 5 k-points) and 9 s (bands at 20 k-points) on 4 vCPUs (Intel Xeon).", "r²SCAN single point, 2 runs (8 atoms): 4 s (72 k-points) and 8 s (300 k-points) on 4 vCPUs (AMD EPYC).", "r²SCAN single point with band energies, 3 runs (8 atoms, 72 k-points): from 4 s (bands at 24 k-points) to 9 s (bands at 115 k-points) on 4 vCPUs (AMD EPYC), summing to 19 s.", "r²SCAN+SOC single point with band energies (8 atoms, 72 k-points, with a search for the band edges over many further k-points): 7 s on 16 vCPUs (Intel Xeon).", "r²SCAN single point with band energies (8 atoms, 72 k-points, bands at 5 k-points): 6 s on 4 vCPUs (Intel Xeon).", "Together these used 16 vCPU-minutes."]}}